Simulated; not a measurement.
{"formula": "W3Se4S2", "space_group": "P-6m2", "property": "point defect", "of": {"defect": "Se vacancy", "site": ["Se", "2g", 0, 0, 0.4038]}, "method": {"name": "HSE06 supercell at one k-point, with the atoms held where r²SCAN+rVV10 left them after a search in PBEsol, and corrected for its size", "program": "VASP 6.6.1, with our DFT code for the band gap and the permittivities, and pydefect 0.10.1 for the correction", "known_error": "Seven anion vacancies' levels were 0.5 eV from measured ones on average."}, "notes": ["The remaining notes are on the crystal's structure and ground state.", "With spin–orbit coupling a gap in r²SCAN+rVV10 is usually too narrow, so it needn't be nearer the real one than the gap without."], "caution": "Some of these results are doubtful; see the notes after them.", "values": {"stable_charges": null, "transition_levels": null}, "structure": {"cell": {"a": 3.253, "c": 20.001}, "sites": [["W", "1a", 0, 0, 0], ["W", "2h", "1/3", "2/3", 0.3197], ["Se", "2g", 0, 0, 0.2356], ["Se", "2g", 0, 0, 0.4038], ["S", "2h", "1/3", "2/3", 0.0768]], "relaxed_in": "r²SCAN+rVV10", "starting_structure": "a calculated one from the Alexandria database"}, "ground_state": {"method": "r²SCAN+rVV10", "program": "our DFT code", "energy_above_hull_meV_per_atom": 21, "magnetic_order": "none"}, "notes_on_the_results": {"notes": ["The perfect crystal gains by a distortion that a defect or a carrier set off in another calculation, so it is probably unstable at 0 K, and these numbers are for the undistorted form.", "Charges from +2 to −2 were calculated, in a supercell of 81 atoms whose images lie 9.8 Å apart. There, at one mean-value k-point, away from Γ, VASP relaxed ten defect structures with PBEsol, and then, with r²SCAN+rVV10, the best at each charge that the defect held. A relaxation stops, often at its first step in the second functional, once it is predicted to gain under 4 meV more in the first or 8 meV in the second, and that gain is counted. One that runs out of steps may have up to 50 meV left. The size correction (after Kumagai and Oba) uses a static permittivity of 5.3 to 13.9 by axis. Of two sites it is on the one that is lowest at a charge of +2, by 0.10 eV in PBEsol. Its other charges were started only there, and on another site its levels may differ.", "VASP then ran HSE06 on three of the defect's structures and on the perfect cell, with the atoms held. Those are the states that were stable in r²SCAN or might become so, and the hybrid hasn't tested any other charge. The valence-band top is the perfect cell's highest level, moved by r²SCAN's step from its k-point to the true top, and the gap of 1.1 eV is HSE06's by our DFT code. These values leave out spin–orbit coupling, which narrows the ground state's gap by 0.14 eV.", "Its levels in HSE06 aren't settled, since not every run finished soundly.", "Counting from the valence-band top, the study from r²SCAN+rVV10's energies, in the same gap, has no level in the gap.", "These further numbers aren't settled. By HSE06's own states, at 0 and −1, the charge is 0 throughout the gap.", "The remaining notes are on the crystal's structure and ground state.", "At its size, the gap in r²SCAN+rVV10 is typically 20 to 40% too narrow, by our tests, and can be under half the real one."]}, "run_times": {"this_property": ["Our DFT code, r²SCAN single point, 2 runs (9 atoms): 12 s (98 k-points) and 19 s (288 k-points) on 4 vCPUs (AMD EPYC).", "Our DFT code, r²SCAN single point with band energies, 3 runs (9 atoms, 200 k-points): from 18 s (bands at 6 k-points) to 24 s (bands at 79 k-points) on 4 vCPUs (AMD EPYC), summing to 65 s.", "Our DFT code, HSE06 single point with band energies (9 atoms, 128 k-points, bands at 3 k-points): 1.8 min on 16 vCPUs (Intel Xeon).", "Our DFT code, HSE06 single point (9 atoms, 128 k-points): 55 s on 16 vCPUs (Intel Xeon).", "Our DFT code, r²SCAN single point with band energies (9 atoms, 162 k-points, bands at 4 k-points): 13 s on 4 vCPUs (Intel Xeon).", "Our DFT code, r²SCAN DFPT Γ-point phonons, permittivity and Born charges with their ground state (9 atoms, 200 k-points, further k-points of its own for the field's response): 65 s on 16 vCPUs (Intel Xeon).", "pydefect, finite-size charge corrections, 11 runs: 2 to 4 s each on 4 vCPUs, summing to 36 s.", "Its runs, timed or not, include those on the perfect crystal, and the semilocal search for the defect's structures."]}}